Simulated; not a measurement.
{"formula": "SrMgB2O5", "space_group": "P2_1/c", "property": "point defect", "of": {"defect": "Sr on Mg's site"}, "method": {"name": "r²SCAN supercell at one k-point, searched from several starting structures in PBEsol, corrected for its size, and set against HSE06's band edges", "program": "VASP 6.6.1, with our DFT code for the band edges and the permittivity, and pydefect 0.10.1 for the correction"}, "notes": ["Charges from +2 to −2 were calculated, in a supercell of 144 atoms whose images lie 12.4 Å apart. There, at one mean-value k-point, away from Γ, VASP relaxed 16 defect structures with PBEsol, and then, with r²SCAN, the best at each charge that the defect held. A relaxation stops, often at its first step in the second functional, once it is predicted to gain under 4 meV more in the first or 8 meV in the second, and that gain is counted. One that runs out of steps may have up to 50 meV left. The size correction (after Kumagai and Oba) uses a static permittivity of 6.9 to 9.0 by axis.", "O₂ is taken as no richer than at 1000 K and 1 bar, and all else is at 0 K.", "The remaining notes are on the crystal's structure and ground state.", "The gap in r²SCAN is typically 20 to 30% too narrow, by our tests."], "caution": "Some of these results are doubtful; see the notes after them.", "values": {"host_band_gap_eV": 6.62, "stable_charges": [0, -2], "further_charges_may_be_stable": true, "transition_levels": [{"charges": "0/-2", "above_valence_band_eV": 6.08, "below_conduction_band_eV": 0.55}], "formation_energy_with_fermi_level_at_valence_band_top_eV": {"0": 1.99, "-1": 8.12, "-2": 14.14}, "formation_energy_with_fermi_level_in_mid_gap_eV": 1.99, "growth_for_these_energies": {"favours_the_defect": "most", "chemical_potentials_from_elements_at_0_K_eV": {"Sr": -5.93, "Mg": -5.01}, "in_equilibrium_with": ["solid Mg₂B₂O₅ from the Materials Project", "solid SrB₄O₇ from the Materials Project", "solid Sr₂Mg(BO₃)₂ from the Materials Project"]}}, "structure": {"cell": {"a": 6.466, "b": 5.333, "c": 12.036, "beta": 102.59}, "sites": [["Sr", "4e", 0.1852, 0.1097, 0.1905], ["Mg", "4e", 0.347, 0.5857, 0.3945], ["B", "4e", 0.183, 0.0904, 0.4325], ["B", "4e", 0.3558, 0.6334, 0.1172], ["O", "4e", 0.1281, 0.1817, 0.8845], ["O", "4e", 0.1514, 0.6226, 0.8699], ["O", "4e", 0.2849, 0.082, 0.5493], ["O", "4e", 0.3774, 0.6036, 0.2303], ["O", "4e", 0.3978, 0.6493, 0.5666]], "relaxed_in": "r²SCAN", "starting_structure": "a calculated one from the Materials Project"}, "ground_state": {"method": "r²SCAN", "program": "our DFT code", "energy_above_hull_meV_per_atom": 0, "magnetic_order": "none"}, "notes_on_the_results": {"notes": ["Aligned by the mean electrostatic potential, HSE06's valence-band top lies 0.85 eV below r²SCAN's, and its conduction-band bottom 0.26 eV above r²SCAN's, whose gap is 5.51 eV with the supercell's settings. Unless it is said below, a deep level stays put while those edges move, so its depth changes by that edge's shift.", "The level (0/−2) takes more than one electron at once, but there the charge −1 lies 0.06 eV higher, so near that a negative U isn't shown.", "At a charge of 0, it has 6 O at 2.33 to 2.66 Å, where Mg had 5 O at 1.99 to 2.05 Å, and lies 0.4 Å off the site. At a charge of −2, it has 6 O at 2.30 to 2.54 Å and 1 B at 2.66 Å, where Mg had 5 O at 1.99 to 2.05 Å, and lies 0.3 Å off the site. At a charge of +1 the defect has the localised hole. It is shared by two O, which close from 2.91 to 2.41 Å and hold 56% and 30% of its orbital.", "The following capture's numbers are only for information, and aren't settled, since the energy of one of its two charges isn't. At a charge of +1 the defect can capture an electron from the conduction-band bottom, which frees 5.38 eV. The atoms then move, by 4.5 amu^½ Å in mass-weighted distance, and give 1.55 eV to phonons, so the emission peaks at 3.82 eV. Of that relaxation, 0.37 eV is the correction for the cell's size, mostly for the ions' polarisation beyond it. The motion and its forces are only those within the cell. By the forces that set off that motion, the phonons' mean energy is 87 meV, and so the Huang–Rhys factor is 18. That makes the band 0.87 eV wide at half its height in the cold, and 0.90 eV at 300 K. The two states' parabolas cross 2.4 eV up, which is the classical barrier to capture without light. Any error in HSE06's gap passes into these energies.", "A hole traps itself beside it by 1.25 eV, and in the perfect crystal by 1.12 eV, so the defect hardly binds it, and the energy and levels at a charge of +1 aren't counted.", "These numbers aren't settled, and are only for information. With the Fermi level at the valence-band top, the formation energy came out at 0.74 eV at a charge of +1. A localised carrier's energy is from an orbital of the distorted cell without it, and moves with its band edge from r²SCAN to HSE06. Counted from the valence-band top, the runs put the level (+1/0) at 1.25 eV.", "By this method, the last electron at a charge of −2 is bound hardly more deeply, if at all, than one that traps itself in the perfect crystal, which gains 0.75 eV with its self-interaction avoided. So it may belong or pass to the host, and that charge may not be stable. An electron that might trap itself beside it wasn't sought. This Sr has its usual valence at a charge of 0, so at −2 the last electrons may be trapped on the host's atoms beside it. Only the nearest neighbours are listed, so longer bonds may be left out. HSE06 often makes so wide a gap too narrow, by a few tenths of an eV or, in the widest, by over 2 eV, so levels may lie further from one edge or both than is given, and one just inside the true gap may be missed. The edges' error also passes into the formation energies of charged states, and of those with a shallow or localised carrier."], "on_the_method": {"known_error": "This sort of defect wasn't checked systematically, but donors' levels deeper than 0.1 eV were 0.4 eV from measured ones on average, and anion vacancies' 0.6 eV; formation energies were 0.5 eV off for Schottky and Frenkel pairs, nearly all in halides, and a like calculation of neutral oxygen vacancies was 0.8 eV off."}}, "run_times": {"this_property": ["Our DFT code, r²SCAN single point (36 atoms, 24 k-points): 11 s on 4 vCPUs (AMD EPYC).", "Our DFT code, HSE06 single point with band energies (36 atoms, 12 k-points, bands at 2 k-points): 89 s on 16 vCPUs (AMD EPYC).", "Our DFT code, r²SCAN single point with band energies (36 atoms, 60 k-points, bands at 4 k-points): 10 s on 16 vCPUs (AMD EPYC).", "Our DFT code, r²SCAN DFPT Γ-point phonons, permittivity and Born charges with their ground state (36 atoms, 24 k-points, further k-points of its own for the field's response): 1.8 min on 16 vCPUs (AMD EPYC).", "pydefect, finite-size charge corrections, 22 runs: 2 to 7 s each on 4 vCPUs, summing to 64 s.", "Its runs, timed or not, include those on the perfect crystal, and any on an element, but not those behind its hull of competing phases."]}}